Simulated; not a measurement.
{"formula": "Y4GaN3", "space_group": "P6_3/mmc", "property": "band gap", "method": {"name": "HSE06, without phonons or spin–orbit coupling", "program": "dft", "known_error": "In our tests HSE06 closed several narrow gaps, of up to 0.3 eV, and an optical one of 0.75 eV. A zero can also be false where the real crystal has a lower symmetry."}, "notes": ["The calculation keeps the crystal's symmetry, so it could miss a gap that needs orbitals or charges to order, or atoms to pair."], "structure": {"cell": {"a": 3.484, "c": 26.175}, "sites": [["Y", "4e", 0, 0, 0.1586], ["Y", "4f", "1/3", "2/3", 0.0527], ["Ga", "2c", "1/3", "2/3", 0.25], ["N", "2a", 0, 0, 0], ["N", "4f", "1/3", "2/3", 0.6098]], "relaxed_in": "r²SCAN", "starting_structure": "a calculated one from the Open Quantum Materials Database"}, "values": {"band_gap_eV": 0.0}, "ground_state": {"method": "r²SCAN", "program": "dft", "energy_above_hull_meV_per_atom": 83, "band_gap_eV": 0.0, "magnetic_order": "none"}, "run_times": {"this_property": ["HSE06 single point with band energies (16 atoms, 64 k-points, bands at 7 k-points): 2.2 min on 16 vCPUs (AMD EPYC)."]}}